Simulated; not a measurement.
{"formula": "ZrV2O6", "space_group": "Cm", "property": "effective masses", "method": {"name": "r²SCAN+U without spin–orbit coupling or phonons, as the bare bands' conductivity masses, averaged over each edge's carriers at 300 K", "program": "The DFT code and BoltzTraP2 26.3.1"}, "notes": ["A carrier's mass is the harmonic mean over directions.", "The distance to the next band is the least at one k-point, among the states within 0.1 eV of the edge.", "The masses are averaged over magnetic domains.", "The moments are held in their order, which a real crystal may have lost at 300 K. Another order, even of nearly the same energy, can halve or double a heavy mass.", "Values are capped at 50 mₑ. A heavier mass is only rough, and the interpolation's noise can make it far too light.", "These masses can depend strongly on the U, and with the same U two codes differed by a quarter in one of our tests. Real carriers in such a crystal may hop as small polarons, which are left out.", "The remaining notes are on the crystal's structure and ground state.", "r²SCAN+U can choose the wrong magnetic order, or give one to a crystal that really has none.", "A U can give moments to a compound with one d electron that really has none, as it does the metal SrVO₃, and VO₂, whose ions really pair."], "caution": "Some of these results are doubtful; see the notes after them.", "structure": {"cell": {"a": 9.677, "b": 3.642, "c": 6.553, "beta": 118.35}, "sites": [["Zr", "2a", 0, 0, 0], ["V", "2a", 0.165, 0, 0.6087], ["V", "2a", 0.8012, 0, 0.3581], ["O", "2a", 0.0132, 0, 0.6849], ["O", "2a", 0.2367, 0, 0.3525], ["O", "2a", 0.3469, 0, 0.8836], ["O", "2a", 0.6303, 0, 0.0659], ["O", "2a", 0.7109, 0, 0.5765], ["O", "2a", 0.9512, 0, 0.278]], "relaxed_in": "r²SCAN+U (U = 1 eV on V)", "starting_structure": "a calculated one from the Alexandria database"}, "values": {"electron_mass_mₑ": 4.1, "electron_masses_by_direction_mₑ": {"at 8° from c": 2.8, "along b": 4.7, "at 8° from the normal to the bc plane": 6.1}, "electron_density_of_states_mass_mₑ": 7.0, "effective_density_of_conduction_states_at_300_K_per_cm3": 4.6e+20, "distance_to_the_next_conduction_band_of_its_spin_eV": 0.17, "hole_mass_mₑ": 22, "hole_masses_by_direction_mₑ": {"at 16° from [101]": 15, "along b": 18, "at 9° from [10−1]": "over 50"}, "hole_density_of_states_mass_mₑ": 18, "effective_density_of_valence_states_at_300_K_per_cm3": 2e+21, "distance_to_the_next_valence_band_of_its_spin_eV": 0.3}, "ground_state": {"method": "r²SCAN+U", "program": "dft", "energy_above_hull_meV_per_atom": 63, "magnetic_order": "antiferromagnetic"}, "notes_on_the_results": {"notes": ["Holes: 14.8 mₑ at 16° from [101], 18.5 along b and 70 at 9° from [10−1], with a harmonic mean of 22.0. Their density-of-states mass, with all bands and valleys, is 18.3 mₑ. At the edge's own wavevector, the next band of its spin lies 0.49 eV lower. Among the states within 0.1 eV of the edge, that vertical distance falls to about 0.30 eV.", "The gap of these bands, 1.19 eV, is well under HSE06's, 2.74, but HSE06 can overstate the gaps of such compounds, so either may be the nearer.", "The magnetic cell is twice as large as the crystal's primitive cell. That folds the bands, so the next band can be the same one, brought from another wavevector."], "on_the_method": {"known_error": "We have no test on magnets or on bands as narrow as its electrons' and holes', whose masses depend strongly on the functional and the U, and whose real carriers often hop as small polarons."}}, "run_times": {"this_property": ["r²SCAN+U single point with band energies, 5 runs (18 atoms, 200 k-points, spin-polarised): from 25 s (bands at 1 k-point) to 82 s (bands at 320 k-points) on 16 vCPUs (AMD EPYC), summing to 5.0 min.", "BoltzTraP2, band interpolation and Boltzmann transport (18 atoms, 10 bands, 391 irreducible k-points): 9 s on 4 vCPUs (Intel Xeon).", "Together these used 80 vCPU-minutes."]}}